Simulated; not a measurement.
{"fragment": "CCHCO", "formula": "C3HO", "face": "Ru(10-15)", "about": "Part of a network of reactions for the thermal atomic layer deposition of Ru on itself. The slab was cut from the crystal at rev-vdW-DF2's lattice (a = 2.711, c = 4.276 Å), and is 7.2 Å thick, with its lowest 50% of atoms held. It has narrow (0001) terraces, between steps of both close-packed sorts. In rev-vdW-DF2's tests of this slab with Cl, CO and an adatom, a finer k-mesh than the energies' moved an energy of adsorption by up to 0.01 eV (0.6%), a wider cell (where the site was the same) by 0.01 eV (0.6%), and more held layers by 0.13 eV (7.0%), where the percentages are of those energies' mean size.", "method": "Plane-wave PAW DFT. rev-vdW-DF2 made the structures and vibrations, from starts that learned potentials proposed, and r²SCAN+rVV10, optB88-vdW and RPBE are single points on those structures. optB88-vdW is close kin to rev-vdW-DF2, so their agreement shows little, and RPBE has no dispersion, so it binds large fragments too weakly. A star marks what is adsorbed. Each fragment is alone in its cell on a clean face, where a film that grows is crowded and rough. Energies are electronic, with no zero-point energy unless they say so. The slab is Ru80, with its lowest 40 atoms held, in a cell of 1.35 nm² by 22.5 Å, with a dipole correction. Its k-mesh is 2×2 shifted for structures and 3×3 for energies, which are extrapolated from a Gaussian smearing of 0.2 eV. Each energy had a search for lower electronic states. rev-vdW-DF2's also tested for a magnet, and the other methods have spin only where it found one. Free molecules and solids were relaxed in rev-vdW-DF2 too, in cells and meshes of their own, and each method has one cutoff for them and the slab. Atoms count as bonded within 1.22 times the sum of their covalent radii plus 0.1 Å, and hollows of different stacking aren't told apart. Wavenumbers are with the slab held still, so by the reduced mass the stretch of a bond to one of its atoms is too low, by up to about half where that atom is much the lighter.", "search": "The learned potential PET-MAD relaxed 112 starts, which were made by docking it at random sites. It then tried 64 changes to the lowest. Another learned potential relaxed 144 more starts. DFT relaxed 5 of the proposed structures.", "known_errors": ["Against 9 binding energies of H, O and small molecules on Ru, Rh and Ir, derived from measurements, the mean absolute error was 0.33 eV (29% of the mean size) in rev-vdW-DF2, 0.49 (43%) in r²SCAN+rVV10, 0.33 (29%) in optB88-vdW and 0.29 (25%) in RPBE. In rev-vdW-DF2, all of them were too strong. RPBE's error is mostly that of NH₃ and two alkanes, which it binds too weakly or not at all. In rev-vdW-DF2, 7 differences between them of over 0.2 eV (0.61 on average) were 25% off, and 100% had the right sign. So rev-vdW-DF2 missed our pass mark (0.2 eV and 25%, with differences under 50% off and 85% right in sign). Trends between faces are barely tested. No measured case had a halogen, a precursor or a large ligand, or was on Mo or a compound.", "A random 75 early fragments were searched again, about three times as hard and from another seed. In rev-vdW-DF2 that found a state over 0.1 eV lower (3% of a mean formation energy) in 6 of them, by at most 0.8 eV. The larger ones among them had had about 50 to 65 starts on PET-MAD, where later ones have 112."], "first_starts_that_became_something_else_on_PET-MAD": {"CCCO* + H*": 2}, "formation_energy_eV": {"reaction": "3 CH4(g) + H2O(g) → CCHCO* + 6.5 H2(g)", "rev-vdW-DF2": 2.95, "r²SCAN+rVV10": 3.27, "optB88-vdW": 3.02, "RPBE": 4.39, "range": "1.44 eV, 42% of their mean size (0.32 eV without RPBE)", "signs": "agree"}, "in_rev-vdW-DF2": {"bonded": "C to 3 Ru; C to 1 Ru; C to 2 Ru; O to 2 Ru", "bonds_to_the_slab_Å": {"C1–Ru(s)": [2.01, 2.01, 2.1], "C2–Ru(s)": [2.25], "C4–Ru(s)": [2.06, 2.48], "O5–Ru(s)": [2.18, 2.25]}, "own_bonds_Å": {"C1–C2": 1.44, "C2–H3": 1.1, "C2–C4": 1.44, "C4–O5": 1.34}, "bader_charge_e": -1.16, "bader_charges_e": {"C1": -0.49, "C2": -0.09, "H3": 0.07, "C4": 0.39, "O5": -1.05}, "work_function_eV": {"clean": 4.87, "with_it": 4.83}, "d_band_centre_of_the_bonded_atoms_when_clean_eV": -1.44, "largest_move_of_a_slab_atom_Å": 0.12, "wavenumbers_cm-1": "149 255 287 324 413 440 474 536 615 814 1019 1103 1174 1262 3015", "poses_and_their_eV_above_it_on_the_structures_mesh": [["C to 3 Ru; C to 1 Ru; C to 2 Ru; O to 2 Ru", 0.0], ["C to 3 Ru; C to 1 Ru; C to 2 Ru", 0.03], ["C to 3 Ru; C to 2 Ru (×2); O to 1 Ru", 0.1], ["C to 3 Ru (×2); C to 1 Ru; O to 1 Ru", 0.11]], "structure_Å": "C1 0.00 0.00 0.71; C2 1.16 -0.65 1.25; H3 1.15 -1.21 2.19; C4 2.39 -0.54 0.51; O5 3.55 -0.94 1.07; Ru(s) 0.14 1.41 -0.72; Ru(s) 0.44 -1.46 -0.72; Ru(s) -1.87 -0.26 0.03; Ru(s) 2.45 0.22 -1.40; Ru(s) 4.75 0.45 -0.11; Ru(s) 4.97 -2.22 -0.11"}, "run_times": ["a search for a fragment's poses with the learned potential PET-MAD (85 atoms): 478 s on 16 vCPUs (Intel Xeon).", "relaxations with a learned potential, and not DFT (85 atoms): 18 s on one shared H100.", "rev-vdW-DF2 relaxation of a slab, 6 runs (80 to 85 atoms): 45 to 456 s each on 16 vCPUs (AMD EPYC, Intel Xeon).", "rev-vdW-DF2 single point on a slab, with a search for lower electronic states, 4 runs (80 to 85 atoms): 29 to 476 s each on 16 vCPUs (AMD EPYC).", "r²SCAN+rVV10 single point on a slab, with a search for lower electronic states, 2 runs (80 to 85 atoms): 156 to 193 s each on 16 vCPUs (AMD EPYC).", "optB88-vdW single point on a slab, with a search for lower electronic states, 2 runs (80 to 85 atoms): 54 to 66 s each on 16 vCPUs (AMD EPYC).", "RPBE single point on a slab, with a search for lower electronic states, 2 runs (80 to 85 atoms): 37 to 91 s each on 16 vCPUs (AMD EPYC, Intel Xeon).", "rev-vdW-DF2 force constants of an adsorbate by finite differences in the DFT code (85 atoms): 1,199 s on 16 vCPUs (AMD EPYC)."]}